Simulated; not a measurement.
{"formula": "CsAuPuSe3", "space_group": "Cmcm", "property": "orbital make-up of the electronic states", "method": {"name": "r²SCAN+rVV10, with Löwdin's projections of the states", "program": "our DFT code", "known_error": "In our tests on 61 crystals, our DFT code and VASP agreed within 0.05 eV on a centre and 1 point on a share nine times in ten, but another choice of orbitals often changes a share by 10 to 60% of itself, and typically moves a centre by 0.1 eV, or by 0.3 for an early metal's d and 0.7 for a metal's p."}, "notes": ["Our DFT code projects the states on free atoms' orbitals, made orthogonal by Löwdin's method, and our own script averages over energy, so counts and shares are approximate.", "A shell's centre is the mean energy of the middle 80% of its filled states, over all its element's atoms, and its marks are the means around their 10% and 90% points. Its count includes its share of the bonds, so a formally empty shell has one too.", "Energies are from the valence-band top, and states are counted down to −12 eV, or −17 for Cs 5p, Pu 6d and Se 4p. A shell may have gaps between its marks, so its centre is a mean and needn't be a level. Weight in a distant band can pull a mark far out, and the centre too.", "In reality the 5f states of Pu are much changed by spin–orbit coupling and by correlation, which are left out, so their figures are only a rough guide.", "The shares of the highest filled and the lowest empty state are means over any states that are degenerate with them. Those within 0.3 eV can differ, since a flatter band nearby can outweigh that state.", "The rest of the states lies in shells that aren't named, such as most elements' outer s, or in no orbital, as between the atoms. Most metals' empty p shells aren't projected on, so their neighbours' counts and shares take in part of that weight.", "The empty d shell of Cs isn't projected on, so the other atoms' shares take in part of that weight.", "The d shell of Pu is wide enough to take in part of the neighbours' states, so its weight in the filled states can be too high.", "These states are calculated without spin–orbit coupling, which would split Au 5d, Cs 5p and Se 4p, and could mix or swap the make-up of the band edges.", "The remaining notes are on the crystal's structure and ground state.", "A partly filled 5f shell has several states in r²SCAN, and a calculation can end in one that is up to 0.1 eV per atom above the lowest, with another gap and another ranking of the magnetic orders.", "r²SCAN puts the filled 5f levels of plutonium too high and the empty ones too low, so the real gap may be much wider than r²SCAN's.", "The ground state's band edges weren't searched for again with spin–orbit coupling, so its gap with that may be too wide. The ground state's two gaps alone don't show whether spin–orbit coupling has inverted the bands.", "r²SCAN+rVV10 can choose the wrong magnetic order, or give one to a crystal that really has none."], "caution": "The crystal's structure or ground state is in some doubt; see the notes after the results.", "values": {"filled_shells": {"Cs 5p": {"electrons_per_atom": 6.0, "centre_eV": -8.41, "lower_mark_eV": -8.7, "upper_mark_eV": -8.0}, "Au 5d": {"electrons_per_atom": 9.5, "centre_eV": -3.83, "lower_mark_eV": -4.8, "upper_mark_eV": -1.3}, "Pu 6d": {"electrons_per_atom": 2.4, "centre_eV": null, "lower_mark_eV": null, "upper_mark_eV": -1.3}, "Pu 5f": {"electrons_per_atom": 5.2, "centre_eV": -1.41, "lower_mark_eV": -2.3, "upper_mark_eV": -0.5}, "Se 4p": {"electrons_per_atom": 4.5, "centre_eV": -2.46, "lower_mark_eV": -4.8, "upper_mark_eV": -0.7}}, "shares_within_0.3_eV_of_the_valence_band_top_percent": {"Pu 5f": 58, "Se 4p": 28, "Au 5d": 9, "Pu 6d": 2, "the rest": 2}, "shares_within_0.3_eV_of_the_conduction_band_bottom_percent": {"Pu 5f": 84, "Se 4p": 10, "Au 5d": 2, "Pu 6d": 1, "the rest": 2}, "shares_of_the_highest_filled_state_percent": {"Pu 5f": 80, "Se 4p": 13, "Au 5d": 6, "the rest": 1}, "shares_of_the_lowest_empty_state_percent": {"Pu 5f": 98, "the rest": 1}}, "structure": {"cell": {"a": 4.221, "b": 15.637, "c": 10.742}, "sites": [["Cs", "4c", 0, 0.2536, 0.25], ["Au", "4c", 0, 0.546, 0.25], ["Pu", "4a", 0, 0, 0], ["Se", "4c", 0, 0.9403, 0.25], ["Se", "8f", 0, 0.3796, 0.5395]], "relaxed_in": "r²SCAN+rVV10", "starting_structure": "a calculated one from the Alexandria database"}, "ground_state": {"method": "r²SCAN+rVV10", "program": "our DFT code", "energy_above_hull_meV_per_atom": 0, "magnetic_order": "antiferromagnetic", "kind_of_order_is_decided_in_this_method": false}, "notes_on_the_results": {"notes": ["Part of Pu 6d lies far down, among the s bands, which pull its lower mark down to −12.8 eV, and can pull its centre too, which comes out at −4.43 eV, so neither is given as a value.", "The highest energy at which Cs 5p holds most of the states is −8.09 eV, and the next band begins 2.55 eV above that.", "The remaining notes are on the crystal's structure and ground state.", "The ground state's moments on plutonium are the spins alone, without the orbital moments that spin–orbit coupling brings. The real moments on plutonium, and their order, may be quite different, or they may vanish.", "The magnetic order is undecided, since the lowest states are too close to rank with confidence."]}, "run_times": {"this_property": ["Our DFT code, r²SCAN+rVV10 single point with density of states (24 atoms, 63 k-points, 312-point k-mesh for the density of states, spin-polarised): 6.8 min on 16 vCPUs (Intel Xeon)."]}}